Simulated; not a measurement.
{"formula": "K2PtS2", "space_group": "Immm", "property": "lattice thermal conductivity", "of": {"temperature_K": 600}, "method": {"name": "the phonons' Boltzmann equation with three-phonon, four-phonon and isotope scattering, and wave-like tunnelling between branches, on forces from r²SCAN", "program": "Our DFT code, phono3py 4.13 and FourPhonon 1.3, with our own scripts for the force constants", "known_error": "In our test of r²SCAN near 300 K on 7 crystals with such strongly damped phonons, it was typically a factor of 1.4 from the measured value, and mostly too low."}, "notes": ["The conductivity is a mean over directions, for the perfect lattice as it is at 0 K, whether or not that survives to this temperature.", "The force constants were fitted to the forces in 138 randomly displaced supercells, with Born charges found by perturbation theory in our DFT code with r²SCAN.", "The strongest bonds set the cubic forces' share, which says little of a loosely held atom.", "The carriers' medians are weighted by the heat that each mode carries, and that of the free path needn't be the product of the other two. These medians follow whichever modes still carry the heat, so more scattering can raise them.", "The carriers' speed along a direction is only its part that way, and the figures that name no direction are of the mean.", "Branches are counted from the lowest at each wavevector.", "The phonons' mesh has 2,926 wavevectors, and a listed mode's share of the heat is that of all its equivalent wavevectors together. The modes nearest Γ also stand for the longer waves that the mesh misses, so their shares, and those of the lowest frequencies, depend on the mesh. The four-phonon rates are sampled at random, so the lifetime and share of a mode that is scattered mostly that way can be far off.", "Tunnelling between branches is in the conductivity, and is left out of the shares of the heat and of the medians.", "Wavevectors q are in the reciprocal axes of the conventional cell.", "The values leave out spin–orbit coupling.", "The remaining notes are on the crystal's structure and ground state.", "The gap in r²SCAN is typically 20 to 30% too narrow, by our tests."], "caution": "Some of these results are doubtful; see the notes after them.", "values": {"conductivity_W_per_m_K": 1.8, "conductivity_by_axis_W_per_m_K": {"a": 3.6, "b": 0.86, "c": 0.89}, "isotopically_pure_conductivity_W_per_m_K": 1.8, "conductivity_in_100_nm_grains_W_per_m_K": 1.5, "conductivity_by_axis_within_one_100_nm_grain_W_per_m_K": {"a": 3.2, "b": 0.69, "c": 0.72}, "frequency_below_which_heat_is_carried_in_100_nm_grains_cm-1": {"50%": 66, "90%": 136}, "percent_of_heat_by_the_lowest_three_branches_in_100_nm_grains": 67, "lattice_thermal_diffusivity_mm2_per_s": 1.1, "isochoric_heat_capacity_MJ_per_m3_K": 1.68, "heat_carriers": {"median_free_path_nm": 7.0, "median_speed_km_per_s": 2.3, "median_lifetime_ps": 3.0, "percent_of_heat_capacity_that_carries_half_the_heat": 2.6}, "heat_carriers_along_the_best_direction": {"median_speed_km_per_s": 2.3, "median_lifetime_ps": 2.5, "percent_of_heat_capacity_that_carries_half_the_heat": 2.6}, "heat_carriers_along_the_worst_direction": {"median_speed_km_per_s": 1.4, "median_lifetime_ps": 6.0, "percent_of_heat_capacity_that_carries_half_the_heat": 0.45}, "frequency_below_which_heat_is_carried_cm-1": {"50%": 58, "90%": 130}, "percent_of_heat_by_frequency_cm-1": {"0 to 20": 11, "20 to 40": 22, "40 to 60": 18, "60 to 80": 16, "80 to 100": 9, "100 to 120": 11, "120 to 140": 5, "140 to 160": 4, "over 160": 5}, "percent_of_heat_by_branch": {"1": 17, "2": 27, "3": 27, "4": 6, "5": 3, "6": 5, "7 to 15": 14}, "modes_that_carry_the_most_heat": [{"branch": 3, "at": "q = (1/19, 0, 0)", "equivalent_wavevectors": 2, "frequency_cm-1": 26, "speed_km_per_s": 5.4, "lifetime_ps": 36, "percent_of_heat": 3.0}, {"branch": 3, "at": "q = (1/19, 0, 1/7)", "equivalent_wavevectors": 4, "frequency_cm-1": 29, "speed_km_per_s": 4.8, "lifetime_ps": 18, "percent_of_heat": 2.0}, {"branch": 2, "at": "q = (0, 1/11, 1/7)", "equivalent_wavevectors": 4, "frequency_cm-1": 15, "speed_km_per_s": 2.2, "lifetime_ps": 65, "percent_of_heat": 1.4}, {"branch": 3, "at": "q = (0, 1/11, 0)", "equivalent_wavevectors": 2, "frequency_cm-1": 15, "speed_km_per_s": 3.5, "lifetime_ps": 46, "percent_of_heat": 1.3}, {"branch": 3, "at": "q = (1/19, 1/11, 1/7)", "equivalent_wavevectors": 8, "frequency_cm-1": 32, "speed_km_per_s": 4.4, "lifetime_ps": 7.2, "percent_of_heat": 1.2}, {"branch": 3, "at": "q = (0, 0, 1/7)", "equivalent_wavevectors": 2, "frequency_cm-1": 19, "speed_km_per_s": 3.6, "lifetime_ps": 28, "percent_of_heat": 1.1}, {"branch": 3, "at": "q = (1/19, 1/11, 0)", "equivalent_wavevectors": 4, "frequency_cm-1": 30, "speed_km_per_s": 4.9, "lifetime_ps": 9.5, "percent_of_heat": 1.0}, {"branch": 2, "at": "q = (1/19, 0, 1/7)", "equivalent_wavevectors": 4, "frequency_cm-1": 19, "speed_km_per_s": 2.8, "lifetime_ps": 24, "percent_of_heat": 0.9}], "heat_capacity_weighted_anharmonic_linewidth_percent_of_frequency": 4.8, "cubic_forces_at_classical_thermal_displacements_percent_of_harmonic": 29, "four_phonon_percent_of_heat_carrying_phonons_scattering": 20, "tunnelling_percent_of_conductivity": 8}, "structure": {"cell": {"a": 3.617, "b": 7.106, "c": 9.402}, "sites": [["K", "4i", 0, 0, 0.3069], ["Pt", "2b", 0, 0.5, 0.5], ["S", "4g", 0, 0.2163, 0]], "relaxed_in": "r²SCAN", "starting_structure": "a measured one from the Crystallography Open Database"}, "ground_state": {"method": "r²SCAN", "program": "our DFT code", "energy_above_hull_meV_per_atom": 0, "magnetic_order": "none"}, "notes_on_the_results": {"notes": ["The conductivity would be 31% higher without four-phonon scattering, and 3% lower in the relaxation-time approximation.", "Our own correction for the longest sound waves, which phono3py's mesh samples poorly, gives 7% of the conductivity.", "The grains' walls are taken to scatter every phonon. The conductivity in grains includes 0.14 W/(m K) of tunnelling, which was calculated again with the walls' scattering added to the modes' widths. The values by axis within one grain include tunnelling.", "Tunnelling isn't calculated again for the mean values without four-phonon scattering and with one isotope of each element, but is held at 0.14 W/(m K).", "By the fitted force constants, the lowest optical mode at Γ is 90 cm⁻¹, moving the atoms mostly along a, with 100% of its kinetic energy on K; and the lowest mode of the waves that double the cell, at the zone-boundary point q = (0, 0, 1), is 41 cm⁻¹, moving the atoms mostly along a, with 69% of its kinetic energy on Pt and 22% on S. A mode can be low because its atoms are heavy, so these shares needn't show which atom is held most loosely.", "At 600 K its phonons are strongly damped. Heat then also shifts their frequencies, which is left out, and can change the value by a third or more.", "A separate calculation of its harmonic spectrum, by frozen waves, found no imaginary mode at its own wavevectors.", "The remaining notes are on the crystal's structure and ground state.", "An estimate puts this formula's other structure higher. It rests on a stored DFT result in VASP's r²SCAN+D3, shifted by a fit to the scale of our DFT code's r²SCAN. Only the shift depends on a structure that a learned potential relaxed."]}, "run_times": {"this_property": ["Drawing of randomly displaced supercells: 1 s on 4 vCPUs (AMD EPYC).", "Our DFT code, r²SCAN single point, 138 runs: from 10 s (20 atoms, 12 k-points) to 31 s (30 atoms, 12 k-points) on 4 vCPUs (AMD EPYC), summing to 43 min.", "Our DFT code, r²SCAN single point, 4 runs (30 atoms): from 13 s (24 k-points) to 16 s (3×3×3 k-mesh) on 16 vCPUs (AMD EPYC), summing to 61 s.", "Our DFT code, r²SCAN DFPT permittivity and Born charges with their ground state (5 atoms, 135 k-points, further k-points of its own for the field's response): 33 s on 4 vCPUs (AMD EPYC).", "phono3py and FourPhonon, phonon Boltzmann transport with three-phonon scattering and randomly sampled four-phonon processes, after a fit of force constants to given forces (5 atoms, 2,926 three-phonon q-points): 5.2 min on 16 vCPUs (AMD EPYC).", "Together these used 4.6 vCPU-hours."]}}